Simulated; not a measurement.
{"material": "rutile TiO₂ with 1 Zn for Ti and 1 O vacancy in 12 formula units, in the lowest arrangement found, stress-free", "wanted": "its permittivity, soft modes and gap, as a capacitor's dielectric", "series": ["rutile TiO₂ with 1 M for Ti and 1 O vacancy in 12 formula units, in the lowest arrangement found, stress-free: M changes", "rutile TiO₂ with n times 1 Zn for Ti and 1 O vacancy, in the lowest arrangement found, stress-free: the share changes"], "method": "Plane-wave PAW DFT in VASP 6.6.1 (a patched build, r10), at 0 K and without spin, in a neutral periodic cell, Ti₁₁ZnO₂₃. It has a cutoff of 600 eV, mostly the GW potentials, a correction for Pulay stress, and 8 k-points, moved a quarter of a step off Γ. The learned potential PET-MAD relaxed all 8 distinct arrangements of the added and missing atoms. It then searched for distortions from 178 shaken starts, and PBEsol relaxed its lowest 2 minima and went on from the lowest. The arrangements had two searches, of which the second and longer favoured symmetric ones, and replaced the first only if PBEsol put it 3 meV per formula unit lower. Each functional relaxed the atoms and the lattice itself, and went on downhill wherever a vibration at Γ was unstable, alone or with a strain, whose stiffness was taken from the learned potential. So only distortions with this cell's period were tried. Force constants are by central differences: along all 102 directions in PBEsol, and along the soft and polar ones (22 in r²SCAN+rVV10 and 21 in the LDA) in the others, with PBEsol's between the rest. Optical permittivities and Born charges are by perturbation theory, which VASP doesn't have for meta-GGAs. So each permittivity that is labelled r²SCAN+rVV10 has that functional's structure and forces, but PBEsol's optical part and Born charges on that structure. For fields of 1 MV/cm, the atoms are relaxed at fixed strain under the field's forces on their zero-field Born charges, with the symmetry that the field leaves. Gaps are on a finer mesh through Γ. A hybrid's is for the r²SCAN+rVV10 structure, as PBEsol's gap there plus the hybrid's change from it on a coarse mesh. The dielectric-dependent hybrid is PBE0 with its share of exact exchange set to 1 over PBEsol's mean optical permittivity there. In r²SCAN+rVV10 the force on an atom of Zn has a numerical ripple as it crosses the real-space grid. That was measured by sliding the whole crystal rigidly, at one k-point, and taken off the force constants, though some of it remains in the structure and in the values in a field. ", "definitions": "Permittivities are relative and at fixed strain, for one domain with classical ions at 0 K, and have no part from moving walls, hopping defects or carriers. a, b and c are the conventional axes of the ideal rutile structure, as this cell deforms them. Where it shears them, values along a, b and c are along the three perpendicular directions that lie nearest to them. A mean is a third of the trace. A numerical range is for every force constant being 0.1 eV/Å² stiffer or softer, and a permittivity is given as over a value where a direction that carries a dipole is too flat to resolve. The permittivity between two fields is the change in electric displacement over the change in field, each applied to the relaxed cell. An axis's soft mode is the lowest transverse vibration that gives at least a tenth of the ions' permittivity along it, or else the one that gives most. Where several give about a tenth, a slight change in the forces can change which that is. A negative frequency is an imaginary one. A polar distortion is one that allows a polarisation which the ions on their ideal sites wouldn't, and may be only a dopant's off-centring. Shifts are from the nearest ideal sites, less the anions' mean shift. Their polarisation has no part from the electrons, and includes that of the atoms that move around a dopant or vacancy, which isn't ferroelectricity. Space groups hold within 0.012 Å, and coordinations are Hoppe's effective ones. A cell's framework is the bonds of the cations on Ti's sites, up to 1.3 times each one's mean length. The cell counts as its phase while it keeps most of the ideal framework's bonds, gains few others, and keeps roughly its shape, so it may be tilted, distorted, or rebuilt around a dopant.", "known_errors": ["Against measurements, where the first method is judged by marks that were set beforehand. In these checks alone, a cell with any polar distortion counts as having a 1/ε of 0, since none of the measured crystals is ferroelectric.", "1/ε of rutile, anatase, SnO₂ and GeO₂ at room temperature, in r²SCAN+rVV10, PBEsol and the LDA: 7 values are off by a mean 27%, 31% and 21%, or with signs −23%, −31% and −19% (mark 20%). That misses.", "1/ε of rutile, titanates and BaZrO₃ under 50 K, in r²SCAN+rVV10, PBEsol and the LDA: 6 values are off by a mean 32%, 49% and 31%, or with signs −27%, −49% and −2.7% (mark 20%). That misses.", "1/ε between undoped oxides or their axes, in r²SCAN+rVV10, PBEsol and the LDA: 20 changes are off by 23%, 24% and 26% of their mean size (mark 50%); the sign is right in 20, 20 and 20 of 20 (mark 80%). That passes. Scored again afterwards, with each polar cell's own permittivity: 20 changes are off by 24%, 26% and 26% of their mean size; the sign is right in 20, 19 and 20 of 20.", "1/ε with doping or alloying, in rutile, perovskites and MgO, where Al in rutile has only a sign, in r²SCAN+rVV10, PBEsol and the LDA: 7 changes are off by 132%, 122% and 136% of their mean size (mark 50%); the sign is right in 8, 5 and 7 of 10 (mark 80%). That misses. Scored again afterwards, with each polar cell's own permittivity: 7 changes are off by 62%, 72% and 63% of their mean size; the sign is right in 8, 6 and 7 of 10.", "SrTiO₃'s permittivity between ±1 MV/cm at room temperature, from a fit that is probably extrapolated, and which of two directions in rutile a field lowers more, in r²SCAN+rVV10, PBEsol and the LDA: 1 value is off by 39%, 54% and 17%, or with signs 39%, 54% and 17% (mark 30%); the sign is right in 1, 1 and 1 of 1 (mark 100%). That misses.", "Undoped oxides' soft modes at room temperature, in r²SCAN+rVV10, PBEsol and the LDA: 11 values are off by a mean 17%, 27% and 15%, or with signs −14%, −27% and −9% (mark 15%). That misses.", "Undoped oxides' lattice constants at room temperature, in r²SCAN+rVV10, PBEsol and the LDA: 12 values are off by a mean 0.2%, 0.3% and 1.2%, or with signs −0.2%, −0.3% and −1.2% (mark 0.5%). That passes.", "Undoped oxides' optical permittivity, which for the first method is PBEsol's on its structure, in r²SCAN+rVV10, PBEsol and the LDA: 7 values are off by a mean 15%, 16% and 15%, or with signs 15%, 16% and 15% (mark 10%). That misses.", "Undoped oxides' gaps, mostly optical ones, in HSE06, the dielectric-dependent hybrid, r²SCAN+rVV10, PBEsol and the LDA: 18 values are off by a mean 8%, 6%, 29%, 42% and 40%, or with signs −2.6%, 3.0%, −29%, −42% and −40% (mark 10%); 11 changes are off by 38%, 20%, 38%, 48% and 43% of their mean size (mark 50%); the sign is right in 10, 11, 10, 9 and 10 of 11 (mark 80%). That passes.", "Undoped rutile TiO₂ is much too soft here. Its permittivity in r²SCAN+rVV10 is about 270 along a and 440 along c, against a measured 90 and 167 at room temperature, and 115 and 251 at 4 K (Samara and Peercy). So it probably turns polar too readily with strain or dopants. In PBEsol even the stress-free crystal distorts, by its vibration at (½, ½, ¼), which the real one doesn't.", "A ferroelectric cell's permittivity is that of one frozen domain. So a dopant or strain that makes it more polar can lower it here, and yet raise it at room temperature, by bringing the Curie point nearer. No such permittivity has a check against measurements.", "A finer k-mesh moved a soft mode's force constant by up to 0.1 eV/Å² in rutile, anatase and SrTiO₃, which is about 3% of a permittivity of 100, and 30% of one of 1,000. Equivalent axes can differ by as much. Four cases were repeated whole on finer meshes, which moved their gaps by under 1%.", "In the first 63 repeats in Quantum ESPRESSO, with other potentials, PBEsol's 1/ε differed by a median 3%. Soft crystals differed more: KTaO₃'s permittivity was about 330 here and 2,500 there, and BaO's 109 and 75.", "A doped cell is one arrangement, and not an average over them. So the arrangement, and the cell's shape, can decide the sign of a change, and of a trend with the share.", "The learned potential slightly favours polar forms. Of the first 135 cells that were searched again from another seed, two ended lower, by 1 and 4 meV per formula unit. "], "doubts": ["Some of these results are doubtful; see the notes after them."], "static_permittivity_along_a_b_c": {"r²SCAN+rVV10": [109, 109, 316], "PBEsol": [110, 110, 399], "LDA": [103, 103, 278]}, "mean_static_permittivity": {"r²SCAN+rVV10": 178, "PBEsol": 207, "LDA": 161}, "principal_static_permittivities": {"r²SCAN+rVV10": [96.3, 113, 325], "PBEsol": [103, 116, 401], "LDA": [84.9, 118, 280]}, "optical_permittivity_along_a_b_c": {"PBEsol on the r²SCAN+rVV10 structure": [6.64, 6.64, 7.72], "PBEsol": [6.57, 6.57, 7.64], "LDA": [6.73, 6.73, 7.78]}, "along c (the most polarisable axis in PBEsol)": {"static_permittivity's_numerical_range": {"r²SCAN+rVV10": [268, 406], "PBEsol": [311, 660], "LDA": [235, 370]}, "permittivity_between_fields_of_±1_MV_per_cm": {"r²SCAN+rVV10": 208, "PBEsol": 258, "LDA": 189}, "polarisation_gained_in_each_field_uC_per_cm2": {"r²SCAN+rVV10": [19.38, 17.24], "PBEsol": [29.7, 15.88], "LDA": [19.57, 13.66]}, "energy_stored_in_each_field_J_per_cm3": {"r²SCAN+rVV10": [8.24, 6.97], "PBEsol": [10.91, 5.86], "LDA": [8.45, 5.64]}}, "soft_mode_along_a_b_c_per_cm": {"r²SCAN+rVV10": [78, 78, 39], "PBEsol": [77, 77, 33], "LDA": [76, 76, 36]}, "its_share_of_the_ions'_permittivity": {"r²SCAN+rVV10": [0.14, 0.14, 0.29], "PBEsol": [0.16, 0.16, 0.45], "LDA": [0.21, 0.21, 0.32]}, "the_cell's_lowest_and_highest_optical_vibration_per_cm": {"PBEsol": [33, 852]}, "gap_eV": {"r²SCAN+rVV10": 2.41, "PBEsol": 2.09, "LDA": 2.04, "HSE06": 3.61, "dielectric-dependent hybrid": 3.35}, "dielectric-dependent_hybrid's_share_of_exact_exchange": 0.143, "space_group": {"r²SCAN+rVV10": "Pm, whose arrangement is itself polar", "PBEsol": "Pm, whose arrangement is itself polar", "LDA": "Pm, whose arrangement is itself polar"}, "a_b_c_A": {"r²SCAN+rVV10": [4.599, 4.599, 2.964], "PBEsol": [4.609, 4.609, 2.954], "LDA": [4.564, 4.564, 2.931]}, "angles_deg": {"r²SCAN+rVV10": [90.0, 90.0, 88.9], "PBEsol": [90.0, 90.0, 88.8], "LDA": [90.0, 90.0, 88.9]}, "volume_per_formula_unit_A3": {"r²SCAN+rVV10": 31.33, "PBEsol": 31.37, "LDA": 30.52}, "mean_polar_shift_of_Ti_along_a_b_c_A": {"r²SCAN+rVV10": [0.004, 0.004, -0.059], "PBEsol": [0.001, 0.001, -0.081], "LDA": [0.005, 0.005, -0.065]}, "polarisation_of_the_ions'_shifts_by_formal_charges_uC_per_cm2": {"r²SCAN+rVV10": 10.4, "PBEsol": 14.3, "LDA": 11.6}, "what_explains_them_in_r²SCAN+rVV10": {"by_element": {"Ti": {"mean_bond_A": 1.939, "shortest_bond_A": 1.747, "coordination": 5.6, "largest_shift_A": 0.37, "mean_PBEsol_born_charge_along_a_b_c_e": [5.79, 5.79, 6.96]}, "Zn": {"mean_bond_A": 1.989, "shortest_bond_A": 1.95, "coordination": 5.0, "largest_shift_A": 0.12, "mean_PBEsol_born_charge_along_a_b_c_e": [2.48, 2.48, 2.35]}, "O": {"largest_shift_A": 0.17, "mean_PBEsol_born_charge_along_a_b_c_e": [-2.88, -2.88, -3.43]}}, "framework's_bonds": {"ideal": 69, "lost": 0, "new": 0}, "cations_on_the_sites_beside_each_anion_vacancy": ["Ti Ti Zn"], "valence_edge": {"over_the_mean_potential_at_the_oxygen_cores_eV": 122.7, "elements'_shares": {"O": 0.97}}, "conduction_edge": {"over_the_mean_potential_at_the_oxygen_cores_eV": 125.11, "elements'_shares": {"Ti": 0.95, "O": 0.05}}}, "changes": {"from": "rutile TiO₂, stress-free", "1000 over the mean static permittivity": {"r²SCAN+rVV10": 2.5, "PBEsol": 2.7, "LDA": 2.1, "methods_agree_on_the_sign": "yes"}, "the permittivity between fields of ±1 MV/cm along the most polarisable axis": {"r²SCAN+rVV10": -96.0, "PBEsol": -157.0, "LDA": -83.0, "methods_agree_on_the_sign": "yes"}, "the gap, in eV": {"r²SCAN+rVV10": 0.2, "PBEsol": 0.22, "LDA": 0.2, "HSE06": 0.21, "dielectric-dependent hybrid": 0.35, "methods_agree_on_the_sign": "yes"}}, "r²SCAN+rVV10_structure": {"cell_A": [[4.643, 4.643, -0.001], [4.554, -4.554, 0.0], [0.001, 0.001, -8.891]], "fractional_positions": {"Ti": "0.0195 0.5000 0.8329; 0.9993 0.5000 0.4989; 0.9900 0.5000 0.1670; 0.4929 0.0000 0.8514; 0.9731 0.0000 0.6670; 0.4735 0.0000 0.5279; 0.0559 0.0000 0.3333; 0.9889 0.0000 0.0004; 0.5159 0.5000 0.6697; 0.4933 0.5000 0.3309; 0.5078 0.5000 0.0071", "Zn": "0.4876 0.0000 0.1556", "O": "0.9929 0.1964 0.8281; 0.9929 0.8036 0.8281; 0.1970 0.5000 0.6623; 0.9917 0.1919 0.4924; 0.9917 0.8081 0.4924; 0.1977 0.5000 0.3333; 0.9972 0.1920 0.1716; 0.9972 0.8080 0.1716; 0.1971 0.5000 0.9996; 0.5020 0.3045 0.8312; 0.2916 0.0000 0.6712; 0.6882 0.0000 0.6671; 0.5078 0.2984 0.4983; 0.3267 0.0000 0.3399; 0.5073 0.3074 0.1676; 0.2851 0.0000 0.9861; 0.7008 0.0000 0.9919; 0.5020 0.6955 0.8312; 0.5078 0.7016 0.4983; 0.5073 0.6926 0.1676; 0.8074 0.5000 0.6635; 0.8085 0.5000 0.3320; 0.8096 0.5000 0.9993"}}, "notes_on_the_results": {"doubts": ["In r²SCAN+rVV10, PBEsol and the LDA a vibration that carries a dipole is so soft that the static permittivity along c (the most polarisable axis in PBEsol) is uncertain by more than 20%.", "In r²SCAN+rVV10, PBEsol and the LDA the cell is polar, so its permittivity may be a frozen ferroelectric's, and far from that at room temperature."]}, "run_times": ["a search with the learned potential PET-MAD, 3 runs (35 atoms): 161 to 221 s each on 16 vCPUs (AMD EPYC).", "a search with the learned potential PET-MAD, 3 runs (35 atoms): 187 to 264 s each on 32 vCPUs (AMD EPYC, Intel Xeon).", "PBEsol relaxation in VASP, 14 runs (35 atoms): 216 to 1,008 s each on 32 vCPUs (AMD EPYC, Intel Xeon).", "PBEsol forces on displaced atoms in VASP, 16 runs (35 atoms): 984 to 2,119 s each on 32 vCPUs (AMD EPYC, Intel Xeon).", "r²SCAN+rVV10 relaxation in VASP, 5 runs (35 atoms): 1,085 to 1,735 s each on 32 vCPUs (AMD EPYC, Intel Xeon).", "PBEsol permittivity and Born charges by perturbation theory in VASP, 3 runs (35 atoms): 945 to 3,207 s each on 32 vCPUs (AMD EPYC).", "r²SCAN+rVV10 forces on displaced atoms in VASP, 16 runs (35 atoms): 709 to 1,932 s each on 32 vCPUs (AMD EPYC, Intel Xeon).", "r²SCAN+rVV10 forces on a crystal that slides across the grid in VASP, 3 runs (35 atoms): 285 to 2,310 s each on 16 vCPUs (AMD EPYC).", "r²SCAN+rVV10 relaxation under constant forces in VASP, 6 runs (35 atoms): 953 to 2,017 s each on 32 vCPUs (AMD EPYC, Intel Xeon).", "r²SCAN+rVV10 levels on a fine mesh in VASP (35 atoms): 703 s on 32 vCPUs (AMD EPYC).", "PBEsol relaxation under constant forces in VASP, 2 runs (35 atoms): 929 to 1,047 s each on 32 vCPUs (AMD EPYC).", "PBEsol levels on a fine mesh in VASP, 4 runs (35 atoms): 222 to 570 s each on 32 vCPUs (AMD EPYC, Intel Xeon).", "LDA relaxation in VASP, 3 runs (35 atoms): 383 to 821 s each on 32 vCPUs (AMD EPYC, Intel Xeon).", "LDA forces on displaced atoms in VASP, 5 runs (35 atoms): 294 to 2,157 s each on 32 vCPUs (AMD EPYC, Intel Xeon).", "LDA permittivity and Born charges by perturbation theory in VASP (35 atoms): 1,012 s on 32 vCPUs (Intel Xeon).", "LDA relaxation under constant forces in VASP, 2 runs (35 atoms): 446 to 533 s each on 32 vCPUs (AMD EPYC, Intel Xeon).", "LDA levels on a fine mesh in VASP (35 atoms): 467 s on 32 vCPUs (AMD EPYC).", "HSE06 single point in VASP, 3 runs (35 atoms): 928 to 1,486 s each on 32 vCPUs (AMD EPYC, Intel Xeon).", "dielectric-dependent hybrid single point in VASP (35 atoms): 1,851 s on 32 vCPUs (AMD EPYC)."]}